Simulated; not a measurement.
{"formula": "C11H11ClO3", "space_group": "P2_1", "property": "band gap", "method": {"name": "HSE06, without phonons or spin–orbit coupling, but for the values that name the coupling", "program": "dft", "known_error": ""}, "notes": ["HSE06's band edges were sought on its k-mesh, at points where the ground state's bands lie at or near their edges, and where its own levels pointed to a narrower gap. So a place that symmetry doesn't fix is usually taken from those bands, and is only rough.", "Coordinates of k are in the reciprocal axes of the conventional cell."], "structure": {"cell": {"a": 7.207, "b": 5.566, "c": 12.796, "beta": 92.04}, "sites": [["C", "2a", 0.0538, -0.0034, 0.2915], ["C", "2a", 0.1591, 0.1998, 0.2995], ["C", "2a", 0.1506, 0.0706, 0.1328], ["C", "2a", 0.1625, 1, 0.0262], ["C", "2a", 0.2214, 0.2486, 0.1978], ["C", "2a", 0.2431, 0.12, 0.9468], ["C", "2a", 0.2505, 0.9924, 0.8491], ["C", "2a", 0.2552, 0.9056, 0.5908], ["C", "2a", 0.269, 0.6953, 0.5195], ["C", "2a", 0.3234, 0.3655, 0.9624], ["C", "2a", 0.3423, 0.0358, 0.7617], ["H", "2a", 0.0227, 0.3907, 0.6541], ["H", "2a", 0.1008, 0.8257, 0.0095], ["H", "2a", 0.1892, 0.3002, 0.3702], ["H", "2a", 0.1288, 0.646, 0.4923], ["H", "2a", 0.1732, 0.8249, 0.845], ["H", "2a", 0.3102, 0.3941, 0.176], ["H", "2a", 0.2447, 0.4645, 0.0195], ["H", "2a", 0.3214, 0.4679, 0.8901], ["H", "2a", 0.3366, 0.543, 0.558], ["H", "2a", 0.3446, 0.7497, 0.4509], ["H", "2a", 0.4679, 0.3574, 0.9917], ["O", "2a", 0.0471, 0.9161, 0.1917], ["O", "2a", 0.178, 0.0932, 0.5711], ["O", "2a", 0.3439, 0.8607, 0.6852], ["Cl", "2a", 0.4872, 0.2744, 0.7376]], "relaxed_in": "r²SCAN+rVV10", "starting_structure": "a measured one from the Crystallography Open Database"}, "values": {"band_gap_eV": 3.09, "gap_type": "indirect", "valence_top_at": "Γ", "conduction_bottom_at": "zone-boundary point k = (0.5, 0, 0)", "least_direct_gap_eV": 3.15, "least_direct_gap_at": "near k = (0.4, 0, 0.1)", "band_gap_with_spin_orbit_eV": 3.09}, "ground_state": {"method": "r²SCAN+rVV10", "program": "dft", "energy_above_hull_meV_per_atom": 273, "band_gap_eV": 2.43, "magnetic_order": "none"}, "notes_on_the_results": {"notes": ["Spin–orbit coupling doesn't change the gap in r²SCAN on this structure, and so is taken not to change HSE06's.", "The remaining notes are on the crystal's structure and ground state.", "Its volume ends 6% smaller than in the measured structure from which it began. The calculation leaves out thermal and zero-point expansion."]}, "run_times": {"this_property": ["HSE06 single point with band energies (52 atoms, 24 k-points, bands at 5 k-points): 42 s on 32 vCPUs (AMD EPYC).", "r²SCAN single point, 2 runs (52 atoms): 8 s (24 k-points) and 18 s (80 k-points) on 16 vCPUs (AMD EPYC).", "r²SCAN single point with band energies, 3 runs (52 atoms, 24 k-points): from 14 s (bands at 11 k-points) to 29 s (bands at 73 k-points) on 16 vCPUs (AMD EPYC), summing to 57 s.", "r²SCAN+SOC single point with band energies (52 atoms, 24 k-points, with a search for the band edges over many further k-points): 99 s on 16 vCPUs (AMD EPYC).", "Together these used 71 vCPU-minutes.", "Of these, the runs added for a study of the band edges with spin–orbit coupling (methods run: r²SCAN, r²SCAN+SOC) used 49 vCPU-minutes.", "A calculation may also rest on runs that weren't added for it."]}}